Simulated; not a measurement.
{"formula": "Ni2AuGa2", "space_group": "P4/mbm", "property": "electric field gradients and quadrupole couplings", "method": {"name": "r²SCAN", "program": "our DFT code", "known_error": "These runs use's own PAW data, which differ from the ground state's."}, "notes": ["The gradients are for atoms at rest. Vzz is the tensor's principal value of largest size. A coupling is the size of eQVzz/h, for the isotope's tabulated quadrupole moment Q (Stone, IAEA, INDC(NDS)-0833, 2021).", "Spin–orbit coupling is left out, which can move the gradients at and beside Au. In our tests it moved some heavy elements' by next to nothing, and Bi's in Bi₂Se₃ by over half."], "caution": "Some of these results are doubtful; see the notes after them.", "values": {"sites": {"Ni": {"Vzz_1e21_V_per_m2": -1.77, "asymmetry": 0.77, "isotope": "61Ni", "quadrupole_coupling_size_MHz": 6.92, "highest_NQR_line_MHz": 3.79}, "Au": {"Vzz_1e21_V_per_m2": -3.43, "asymmetry": 0.0, "Vzz_axis": "along c (towards a neighbouring Au)", "isotope": "197Au", "quadrupole_coupling_size_MHz": 45.3, "highest_NQR_line_MHz": 22.7}, "Ga": {"Vzz_1e21_V_per_m2": -3.09, "asymmetry": 0.31, "isotope": "69Ga", "quadrupole_coupling_size_MHz": 12.8, "highest_NQR_line_MHz": 6.49}}}, "structure": {"cell": {"a": 6.912, "c": 2.793}, "sites": [["Ni", "4g", 0.1466, 0.6466, 0], ["Au", "2b", 0, 0, 0.5], ["Ga", "4h", 0.3545, 0.8545, 0.5]], "relaxed_in": "r²SCAN", "starting_structure": "a calculated one from the Alexandria database"}, "ground_state": {"method": "r²SCAN", "program": "our DFT code", "energy_above_hull_meV_per_atom": 69, "magnetic_order": "none"}, "notes_on_the_results": {"notes": ["At Au, a coarser mesh of k-points changes the gradient by 6%.", "By Löwdin's projections in our DFT code, Au's d orbitals hold 9.64 electrons, and dxy + dx²−y² − (dxz + dyz)/2 − dz² is −0.09, with z along the axis of Vzz. These counts move charge from anions to cations, so they compare only between sites with like neighbours, and to about 0.03 electron. A positive imbalance makes Vzz more positive, but uneven p orbitals, which aren't counted, often outweigh it.", "The gradient at Au is less sure than the known error says. Those of linear gold(I) were 11 to 38% too small, and those of square-planar gold(III) up to 1.9 mm/s off, most of all where the measured one is near zero.", "The gradient at Ni is less sure than the known error says. In our repeats of gradients over 0.3 × 10²¹ V/m² that passed our other checks, our DFT code's and VASP's sizes differed by over a quarter at 17 of 48 sites of Ni, against 4% of the sites of most other elements.", "At Ni and Ga, a coarser mesh of k-points may change the gradient by up to a quarter, or by 0.04 × 10²¹ V/m² where it is small."]}, "run_times": {"this_property": ["Our DFT code, r²SCAN single point with electric field gradients (10 atoms, 2,940 k-points): 52 s on 4 vCPUs (Intel Xeon).", "Our DFT code, r²SCAN single point with electric field gradients on a coarser k-mesh as a check (10 atoms, 1,372 k-points): 70 s on 4 vCPUs (Intel Xeon).", "Our DFT code, r²SCAN single point (10 atoms, 600 k-points): 45 s on 4 vCPUs (Intel Xeon).", "Together these used 11 vCPU-minutes."]}}